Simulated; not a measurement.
{"formula": "Ca2InSbO6", "space_group": "C2/m", "property": "Mössbauer parameters", "of": {"nucleus": "121Sb"}, "method": {"name": "r²SCAN", "program": "dft", "known_error": "In our tests its isomer shifts missed 16 measured ones by 0.5 mm/s on average, and its quadrupole couplings missed 83 measured ones of various elements, three of them Sb's, by 10% in the median."}, "notes": ["The parameters are for atoms at rest. Velocities are for the γ ray of 37.13 keV. The coupling is eQVzz, for the ground level's tabulated quadrupole moment Q of −543 mb (Stone, IAEA, INDC(NDS)-0833, 2021).", "The isomer shift is against InSb, from the density at the nucleus by a straight line that is fitted to the measured shifts of 16 sites. In our tests that line put InSb itself at +0.47 mm/s, and not at zero. How well it ranks similar crystals hasn't been tested.", "Spin–orbit coupling is left out, which can move the gradients at and beside In and Sb. In our tests it moved some heavy elements' by next to nothing, and Bi's in Bi₂Se₃ by over half.", "The remaining notes are on the crystal's structure and ground state.", "The gap in r²SCAN is typically 20 to 30% too narrow, by our tests."], "values": {"sites": {"Sb": {"isomer_shift_mm_per_s": 8.43, "quadrupole_coupling_mm_per_s": 0.48, "Vzz_1e21_V_per_m2": -1.1, "asymmetry": 0.72, "Vzz_axis": "along a"}}}, "structure": {"cell": {"a": 9.688, "b": 5.649, "c": 5.622, "beta": 124.76}, "sites": [["Ca", "4i", 0.2483, 0, 0.7257], ["In", "2a", 0, 0, 0], ["Sb", "2d", 0, 0.5, 0.5], ["O", "4i", 0.2635, 0, 0.1516], ["O", "8j", 0.0636, 0.257, 0.3256]], "relaxed_in": "r²SCAN", "starting_structure": "a calculated one from the Alexandria database"}, "ground_state": {"method": "r²SCAN", "program": "dft", "energy_above_hull_meV_per_atom": 32, "magnetic_order": "none"}, "notes_on_the_results": {"notes": ["By Löwdin's projections, Sb's valence shell holds 0.95 s and 1.80 p electrons, of which the p orbital along the axis of Vzz holds 0.60 electrons, and the two across it 0.60 each on average. These counts move charge from anions to cations, so they compare only between sites with like neighbours, and to about 0.03 electron. In our tests an imbalance of under 0.2 electron followed the gradient poorly. In a few test crystals an s electron was worth about −19 mm/s of shift, and a p electron +1.", "The remaining notes are on the crystal's structure and ground state.", "The crystal lies 32 meV per atom above another structure of this formula, one from OQMD in space group P2_1/c."]}, "run_times": {"this_property": ["r²SCAN single point with electric field gradients (10 atoms, 300 k-points): 13 s on 4 vCPUs (AMD EPYC).", "r²SCAN single point (10 atoms, 300 k-points): 19 s on 4 vCPUs (AMD EPYC).", "Together these used 2.1 vCPU-minutes."]}}